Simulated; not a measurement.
{"formula": "CuScOS", "space_group": "P222_1", "property": "electric field gradients and quadrupole couplings", "method": {"name": "r²SCAN", "program": "dft", "known_error": "In our tests on 74 crystals, 83 quadrupole couplings of various elements lay typically 10% from the measured ones, and within 25% four times in five, though small ones can be far off."}, "notes": ["The gradients are for atoms at rest. Vzz is the tensor's principal value of largest size. A coupling is the size of eQVzz/h, for the isotope's tabulated quadrupole moment Q (Stone, IAEA, INDC(NDS)-0833, 2021). A site's number counts its element's sites in the structure's order.", "The remaining notes are on the crystal's structure and ground state.", "r²SCAN puts Cu's and Ag's filled d levels too high, so such a compound's gap is typically 0.6 to 1.1 eV too narrow, and can close."], "structure": {"cell": {"a": 5.293, "b": 9.958, "c": 5.292}, "sites": [["Cu", "2a", 0.277, 0, 0], ["Cu", "2c", 0, 0.1954, 0.25], ["Sc", "2c", 0, 0.5963, 0.25], ["Sc", "2d", 0.5, 0.4037, 0.25], ["O", "2b", 0.2481, 0.5, 0], ["O", "2b", 0.7488, 0.5, 0], ["S", "4e", 0.2822, 0.2129, 0.9685]], "relaxed_in": "r²SCAN", "starting_structure": "a calculated one from the Open Quantum Materials Database"}, "values": {"sites": {"Cu1": {"Vzz_1e21_V_per_m2": -9.88, "asymmetry": 0.0, "Vzz_axis": "along b (towards a neighbouring S)", "isotope": "63Cu", "quadrupole_coupling_size_MHz": 52.5, "highest_NQR_line_MHz": 26.3}, "Cu2": {"Vzz_1e21_V_per_m2": -11.2, "asymmetry": 0.0, "Vzz_axis": "towards a neighbouring S", "isotope": "63Cu", "quadrupole_coupling_size_MHz": 59.8, "highest_NQR_line_MHz": 29.9}, "Sc1": {"Vzz_1e21_V_per_m2": -3.89, "asymmetry": 0.17, "isotope": "45Sc", "quadrupole_coupling_size_MHz": 20.7, "highest_NQR_line_MHz": 4.42}, "Sc2": {"Vzz_1e21_V_per_m2": -3.55, "asymmetry": 0.24, "isotope": "45Sc", "quadrupole_coupling_size_MHz": 18.9, "highest_NQR_line_MHz": 4.02}, "O1": {"Vzz_1e21_V_per_m2": -0.76, "asymmetry": 0.02, "isotope": "17O", "quadrupole_coupling_size_MHz": 0.47, "highest_NQR_line_MHz": 0.141}, "O2": {"Vzz_1e21_V_per_m2": 1.34, "asymmetry": 0.0, "isotope": "17O", "quadrupole_coupling_size_MHz": 0.828, "highest_NQR_line_MHz": 0.248}, "S": {"Vzz_1e21_V_per_m2": -3.39, "asymmetry": 0.44, "isotope": "33S", "quadrupole_coupling_size_MHz": 5.69, "highest_NQR_line_MHz": 2.94}}}, "ground_state": {"method": "r²SCAN", "program": "dft", "energy_above_hull_meV_per_atom": 123, "magnetic_order": "none"}, "notes_on_the_results": {"notes": ["By Löwdin's projections, Cu1's d orbitals hold 9.78 electrons, and dxy + dx²−y² − (dxz + dyz)/2 − dz² is +0.17, with z along the axis of Vzz; Cu2's d orbitals hold 9.76 electrons, and dxy + dx²−y² − (dxz + dyz)/2 − dz² is +0.17, with z along the axis of Vzz. These counts move charge from anions to cations, so they compare only between sites with like neighbours, and to about 0.03 electron. A positive imbalance makes Vzz more positive, but uneven p orbitals, which aren't counted, often outweigh it.", "The remaining notes are on the crystal's structure and ground state.", "The crystal's relaxation began in space group P2_1 with 16 atoms in the primitive cell, and ended within 0.03 Å of the higher symmetry of space group P222_1."]}, "run_times": {"this_property": ["r²SCAN single point with electric field gradients (16 atoms, 144 k-points): 15 s on 16 vCPUs (Intel Xeon).", "r²SCAN single point (16 atoms, 144 k-points): 24 s on 16 vCPUs (Intel Xeon).", "Together these used 10 vCPU-minutes."]}}